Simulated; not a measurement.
{"formula": "Rh3Pt4", "space_group": "Immm", "property": "Bader charges", "method": {"name": "r²SCAN, with Bader's analysis of the density", "program": "our DFT code", "known_error": "In our tests on over 100 crystals, our DFT code's and VASP's mean charges of an element differed by 0.01 e in the median, and by about 0.3 e at most, in perchlorates, where our DFT code's match a calculation with all the electrons."}, "notes": ["Sites are numbered by element in the order of the structure's list, and are given only where an element's atoms differ by 0.05 e or more.", "A Bader charge is not an oxidation state: in a salt it's usually smaller, and in an alloy it also counts how the atoms share the space.", "Our own script averages the atoms' charges, and gives any maximum of the density on a bond between two like atoms of a non-metal or metalloid to those atoms.", "Electrons between the atoms, as in an electride, count as an atom's unless the density has a maximum there.", "The values leave out spin–orbit coupling.", "The remaining notes are on the crystal's structure and ground state.", "The magnetic orders were compared without spin–orbit coupling, which is strong on Rh, and can change which is lowest."], "caution": "The crystal's structure or ground state is in some doubt; see the notes after the results.", "values": {"mean_charges_e": {"Rh": 0.21, "Pt": -0.16}, "charges_of_unlike_sites_e": {"Pt1": -0.13, "Pt2": -0.19}, "mean_basin_volumes_Å3": {"Rh": 13.5, "Pt": 15.6}}, "structure": {"cell": {"a": 2.743, "b": 3.891, "c": 19.246}, "sites": [["Rh", "2a", 0, 0, 0], ["Rh", "4i", 0, 0, 0.1418], ["Pt", "4i", 0, 0, 0.2869], ["Pt", "4i", 0, 0, 0.429]], "relaxed_in": "r²SCAN", "starting_structure": "a calculated one from the Alexandria database"}, "ground_state": {"method": "r²SCAN", "program": "our DFT code", "energy_above_hull_meV_per_atom": 9, "magnetic_order": "ferromagnetic", "kind_of_order_is_decided_in_this_method": false}, "notes_on_the_results": {"notes": ["The remaining notes are on the crystal's structure and ground state.", "The magnetic order is undecided, since the lowest states are too close to rank with confidence. DFT often gives a metal weak moments that the real one lacks, so this one's may not be real.", "Spin–orbit coupling takes the ground state's largest spin moment from 0.76 to 0.53 μB."]}, "run_times": {"this_property": ["Our DFT code, r²SCAN single point with Bader charges (7 atoms, 1,152 k-points, spin-polarised): 43 s on 16 vCPUs (AMD EPYC)."]}}